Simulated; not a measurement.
{"material": "amorphous SiO₂/largely crystalline HfO₂ with an oxide layer of 75% Sn and 25% Lu", "family": "dipole layers between amorphous silica and largely crystalline hafnia", "design": {"dopant": "Lu", "codopant": "Sn", "share": 75}, "added_cations_1e14_per_cm2": {"Lu": 1.81, "Sn": 5.44}, "method": "Learned potentials made this structure. NEP89 quenched the two films, and PET-MAD relaxed them, and then, with every mass set to 25 u, melted the middle of the stack at 5000 K, held it at 3200 K for 4.5 ps, cooled it to 1400 K in 9 ps and then to 100 K, and relaxed it. r²SCAN at 500 eV (PAW, Γ point, dipole correction) then relaxed it for up to 12 steps, towards 0.12 eV/Å. Atoms tagged 0 stayed where the potentials put them, and those tagged 2 moved as one body. The undoped stacks' and crystalline oxides' values were calculated beforehand in the DFT code, with the same PAW files. A threshold shift is the vacuum step of a blank, which is the same stack with a layer of HfO₂, less this stack's.", "check_against_measurements": "This method missed its check: for six elements, differences between mean shifts were 0.32 V off, where 0.25 was allowed and predicting no change gives 0.44. That supports a large change's direction, and not its size. The other quantities are unchecked. No measured shift was compared for Lu. No measured shift was compared for Sn.", "limits": "There is no silicon channel, gate metal or fixed charge, and the layer was put at the interface by hand. The potentials have no explicit long-range electrostatics. PET-MAD's energies favour large dipoles more than r²SCAN's do, so it probably exaggerates differences between layers. The slab's free faces can set its gap. The melt's height is fixed by an assumed volume for each oxide, which the added thickness mostly repeats.", "note": "This is one small glass. Its step scatters from glass to glass by 0.6 to 1.2 V, depending on the layer, so only the mean of many is a prediction. A state's shares are as the DFT code divides it among the atoms, and another division would give other shares.", "zero_of_the_shifts": "The blank only adds HfO₂ to HfO₂, which should shift nothing, yet its vacuum step lies 0.26 ± 0.05 V from that of the stack with no layer, for an unknown cause. So the zero of these shifts is unsure by about that much, and those from the blank were mostly more negative than the measured ones. This layer's mean shift is negative from the blank and positive from the stack with no layer, so the calculation doesn't show which way it moves a threshold.", "threshold_shift_of_all_cells_V": {"mean": -0.09, "standard_error": 0.071, "cells": 122, "mean_from_the_stack_with_no_layer": 0.162}, "r2SCAN": {"vacuum_step_hafnia_less_silica_eV": -1.651, "slab_gap_eV": 2.658, "highest_filled_state_shares": {"O": 0.88, "Si": 0.01, "Hf": 0.03, "Sn": 0.01, "Lu": 0.07}, "lowest_empty_state_shares": {"O": 0.58, "Si": 0.04, "Hf": 0.02, "Sn": 0.36, "Lu": 0.0}, "threshold_shift_V": 0.233, "largest_force_left_eV_per_angstrom": 0.086, "dopants": {"Lu": {"effective_coordination_number": 5.81, "oxygen_bond_angstrom": 2.223, "share_of_its_oxygens_on_Si": 0.4, "share_of_its_oxygens_on_Hf": 0.6}, "Sn": {"effective_coordination_number": 4.44, "oxygen_bond_angstrom": 2.01, "share_of_its_oxygens_on_Si": 0.5, "share_of_its_oxygens_on_Hf": 0.23}}, "Si_O_Si_bridges": 39, "oxygens_on_one_Si": 18, "O_O_bonds": 0}, "structure_from_the_learned_potentials": {"cell_angstrom": [10.5, 10.5, 30.0], "elements": "O O O O O O Si O O O O O Si Si O O Si O O Si O O Si Si O O O Si O Si Si O O O O O Si O O O Si O O Si Si Si O Si Si Si Si Si O O Si Si O O O O O Si O O Si O O O O O O O Hf O Hf Hf O Hf Hf Hf O Hf O O O O O O O Hf Hf O Hf Hf O O O O Hf O O O Hf O O O O Hf O O O O O Hf O O O Hf Hf Hf O Hf O O O Hf Hf O O O O O O O O O O Hf Hf O O O Hf O O O Sn Sn Sn Sn Lu O Lu O O O O O O O O O O Sn O O Sn", "tags": "11011101000011110100001111110101011001101010001011111001111110011000000121112121222212212121211121221121211211122111211112222122112212222121112211111111111111111111111", "positions_angstrom": [[10.278, 2.259, 15.761], [4.035, 1.801, 12.763], [5.738, 10.232, 6.59], [10.285, 8.037, 12.138], [1.562, 8.134, 16.225], [7.598, 2.387, 9.407], [6.43, 6.566, 7.818], [2.429, 7.519, 12.067], [1.25, 0.537, 7.703], [0.655, 1.933, 5.583], [3.642, 8.702, 7.028], [6.142, 5.999, 9.34], [6.791, 1.054, 15.839], [5.084, 6.772, 10.292], [10.047, 1.372, 9.409], [4.551, 9.653, 13.069], [0.728, 7.141, 8.219], [2.3, 1.987, 9.667], [9.621, 7.134, 5.672], [8.644, 1.46, 8.557], [10.139, 5.967, 7.976], [3.02, 0.403, 5.91], [3.5, 6.406, 12.54], [7.653, 1.175, 13.063], [4.781, 7.127, 13.432], [1.072, 3.076, 12.941], [8.052, 2.68, 13.431], [0.712, 9.514, 16.38], [0.461, 9.756, 5.477], [5.622, 8.485, 12.718], [0.999, 1.764, 8.74], [4.324, 5.75, 11.3], [2.16, 6.698, 7.567], [0.928, 7.358, 9.825], [6.672, 3.743, 11.464], [4.944, 6.432, 7.104], [1.363, 0.512, 6.086], [6.888, 1.118, 11.63], [4.989, 2.186, 10.075], [7.773, 0.113, 8.331], [3.73, 1.189, 9.803], [8.379, 9.39, 6.161], [5.437, 0.834, 16.672], [7.14, 9.61, 7.218], [4.124, 10.233, 6.967], [3.674, 7.267, 7.739], [9.109, 0.387, 13.021], [10.28, 2.947, 6.567], [0.931, 7.142, 11.435], [0.147, 4.511, 12.79], [3.485, 0.29, 12.55], [7.76, 4.068, 12.641], [6.76, 6.462, 15.891], [0.056, 8.493, 7.624], [9.87, 8.713, 6.171], [6.514, 2.36, 10.613], [10.14, 9.518, 17.644], [7.114, 8.707, 13.2], [7.244, 2.605, 15.968], [9.223, 4.338, 11.992], [10.402, 5.047, 14.269], [9.252, 5.818, 6.62], [8.962, 2.128, 7.105], [5.667, 8.005, 11.163], [7.271, 3.406, 17.357], [9.746, 4.379, 5.976], [3.961, 7.389, 9.334], [6.796, 8.162, 7.881], [7.65, 5.815, 7.026], [4.055, 0.388, 8.461], [0.745, 3.134, 7.883], [3.49, 0.074, 10.939], [5.225, 6.678, 22.992], [6.859, 7.097, 18.791], [4.966, 10.169, 18.211], [5.448, 5.578, 19.046], [5.224, 2.794, 24.466], [6.924, 8.392, 20.341], [3.474, 4.09, 24.096], [10.424, 8.313, 20.461], [1.725, 2.795, 24.468], [6.976, 9.341, 24.093], [10.475, 0.311, 22.707], [6.974, 2.84, 22.511], [5.914, 4.268, 17.574], [5.227, 8.046, 24.464], [5.224, 10.486, 24.518], [1.802, 6.882, 20.9], [3.473, 2.839, 22.511], [1.511, 5.481, 19.265], [3.475, 9.34, 24.093], [8.831, 9.528, 20.139], [6.972, 4.09, 24.096], [0.148, 2.756, 20.378], [5.105, 8.598, 16.872], [1.947, 4.076, 20.618], [3.475, 0.312, 22.704], [5.052, 3.746, 14.369], [8.723, 6.676, 22.994], [10.478, 8.091, 22.507], [10.153, 4.481, 19.541], [8.697, 2.03, 20.882], [10.475, 9.338, 24.095], [3.461, 6.528, 18.798], [3.476, 5.563, 22.707], [8.664, 7.009, 20.814], [5.301, 1.698, 20.915], [1.724, 6.676, 22.991], [1.737, 1.494, 20.884], [1.366, 5.048, 17.295], [8.907, 6.948, 17.286], [8.725, 8.045, 24.465], [8.724, 10.487, 24.523], [6.88, 2.886, 20.438], [10.354, 1.266, 19.006], [0.133, 6.954, 19.055], [10.476, 2.838, 22.514], [8.714, 0.278, 18.421], [8.775, 5.895, 18.9], [3.45, 2.633, 20.358], [6.93, 9.712, 18.636], [5.226, 1.427, 22.993], [3.476, 8.089, 22.509], [1.724, 5.236, 24.519], [5.224, 5.236, 24.52], [1.792, 0.401, 18.831], [1.725, 1.426, 22.995], [8.726, 2.796, 24.468], [7.456, 2.196, 18.524], [4.819, 4.043, 20.089], [8.721, 5.236, 24.522], [6.973, 5.562, 22.706], [8.915, 7.885, 15.053], [6.978, 8.091, 22.508], [1.724, 8.045, 24.462], [6.977, 0.314, 22.706], [1.726, 10.486, 24.521], [3.418, 8.116, 20.33], [10.474, 4.09, 24.098], [3.689, 1.058, 19.014], [5.205, 6.871, 20.82], [5.074, 9.329, 20.229], [8.727, 1.428, 22.997], [10.472, 5.563, 22.708], [2.365, 2.45, 15.22], [1.696, 0.244, 16.828], [3.266, 3.328, 13.684], [0.725, 1.347, 14.231], [3.348, 7.614, 16.887], [1.234, 3.2, 16.714], [8.837, 5.774, 15.461], [8.536, 4.414, 17.325], [7.386, 8.273, 16.694], [1.591, 9.419, 20.299], [2.003, 0.216, 13.2], [0.092, 9.978, 14.922], [7.326, 5.227, 13.687], [2.915, 5.258, 13.47], [7.958, 0.082, 16.484], [3.908, 5.974, 16.026], [0.864, 5.548, 11.751], [7.257, 4.749, 19.854], [3.145, 9.084, 18.426], [5.467, 5.565, 14.834], [6.713, 0.658, 14.274], [1.839, 2.632, 18.538], [9.176, 8.937, 13.489]]}, "structure_after_r2SCAN": {"cell_angstrom": [10.5, 10.5, 30.0], "elements": "O O O O O O Si O O O O O Si Si O O Si O O Si O O Si Si O O O Si O Si Si O O O O O Si O O O Si O O Si Si Si O Si Si Si Si Si O O Si Si O O O O O Si O O Si O O O O O O O Hf O Hf Hf O Hf Hf Hf O Hf O O O O O O O Hf Hf O Hf Hf O O O O Hf O O O Hf O O O O Hf O O O O O Hf O O O Hf Hf Hf O Hf O O O Hf Hf O O O O O O O O O O Hf Hf O O O Hf O O O Sn Sn Sn Sn Lu O Lu O O O O O O O O O O Sn O O Sn", "tags": "11011101000011110100001111110101011001101010001011111001111110011000000121112121222212212121211121221121211211122111211112222122112212222121112211111111111111111111111", "positions_angstrom": [[10.33, 2.048, 15.805], [4.02, 1.676, 12.772], [5.738, 10.232, 6.59], [10.262, 7.885, 12.178], [1.622, 7.912, 16.288], [7.596, 2.352, 9.439], [6.43, 6.566, 7.818], [2.412, 7.393, 12.094], [1.25, 0.537, 7.703], [0.655, 1.933, 5.583], [3.642, 8.702, 7.028], [6.142, 5.999, 9.34], [6.802, 0.806, 15.892], [5.07, 6.742, 10.288], [10.047, 1.367, 9.402], [4.554, 9.54, 13.069], [0.728, 7.141, 8.219], [2.297, 1.95, 9.684], [9.621, 7.134, 5.672], [8.644, 1.46, 8.557], [10.139, 5.967, 7.976], [3.02, 0.403, 5.91], [3.504, 6.287, 12.534], [7.67, 1.03, 13.114], [4.794, 6.997, 13.433], [1.091, 2.936, 12.964], [8.082, 2.53, 13.492], [0.744, 9.275, 16.415], [0.461, 9.756, 5.477], [5.629, 8.369, 12.744], [0.999, 1.764, 8.74], [4.318, 5.689, 11.263], [2.16, 6.698, 7.567], [0.914, 7.318, 9.837], [6.677, 3.619, 11.538], [4.944, 6.432, 7.104], [1.363, 0.512, 6.086], [6.945, 1.002, 11.658], [5.0, 2.091, 10.144], [7.773, 0.113, 8.331], [3.72, 1.135, 9.828], [8.379, 9.39, 6.161], [5.462, 0.555, 16.742], [7.14, 9.61, 7.218], [4.124, 10.233, 6.967], [3.674, 7.267, 7.739], [9.123, 0.221, 13.114], [10.28, 2.947, 6.567], [0.922, 7.028, 11.44], [0.178, 4.375, 12.777], [3.483, 0.166, 12.543], [7.795, 3.91, 12.684], [6.792, 6.176, 15.999], [0.056, 8.493, 7.624], [9.87, 8.713, 6.171], [6.53, 2.254, 10.659], [10.115, 9.233, 17.625], [7.122, 8.547, 13.251], [7.246, 2.355, 16.045], [9.245, 4.163, 12.01], [10.443, 4.926, 14.252], [9.252, 5.818, 6.62], [8.962, 2.128, 7.105], [5.678, 7.94, 11.181], [7.314, 3.13, 17.441], [9.746, 4.379, 5.976], [3.961, 7.389, 9.334], [6.796, 8.162, 7.881], [7.65, 5.815, 7.026], [4.055, 0.388, 8.461], [0.745, 3.134, 7.883], [3.476, -0.016, 10.929], [5.319, 6.377, 23.09], [6.959, 6.797, 18.89], [5.048, 9.884, 18.293], [5.536, 5.289, 19.181], [5.318, 2.493, 24.564], [7.024, 8.094, 20.429], [3.569, 3.789, 24.194], [10.502, 7.994, 20.561], [1.819, 2.494, 24.566], [7.07, 9.04, 24.191], [10.569, 0.01, 22.805], [7.069, 2.54, 22.609], [5.966, 3.987, 17.706], [5.321, 7.745, 24.562], [5.319, 10.186, 24.616], [1.899, 6.566, 20.993], [3.567, 2.538, 22.609], [1.593, 5.169, 19.359], [3.569, 9.04, 24.191], [8.915, 9.203, 20.203], [7.067, 3.789, 24.194], [0.228, 2.438, 20.462], [5.164, 8.312, 16.98], [2.03, 3.761, 20.7], [3.569, 0.012, 22.802], [5.05, 3.602, 14.406], [8.817, 6.376, 23.092], [10.572, 7.79, 22.605], [10.244, 4.156, 19.599], [8.78, 1.723, 20.977], [10.569, 9.037, 24.193], [3.55, 6.247, 18.87], [3.57, 5.262, 22.805], [8.757, 6.7, 20.916], [5.401, 1.387, 21.01], [1.818, 6.376, 23.089], [1.828, 1.192, 20.975], [1.504, 4.721, 17.392], [8.99, 6.648, 17.356], [8.819, 7.744, 24.563], [8.818, 10.186, 24.621], [6.966, 2.59, 20.536], [10.426, 0.916, 19.123], [0.216, 6.641, 19.15], [10.57, 2.537, 22.612], [8.771, -0.008, 18.475], [8.864, 5.588, 18.969], [3.548, 2.328, 20.462], [7.01, 9.417, 18.714], [5.32, 1.126, 23.091], [3.57, 7.789, 22.607], [1.819, 4.935, 24.617], [5.318, 4.936, 24.618], [1.876, 0.097, 18.928], [1.819, 1.126, 23.093], [8.82, 2.495, 24.566], [7.533, 1.917, 18.605], [4.91, 3.742, 20.213], [8.815, 4.935, 24.62], [7.068, 5.262, 22.804], [8.912, 7.651, 15.098], [7.072, 7.79, 22.606], [1.818, 7.744, 24.56], [7.071, 0.014, 22.804], [1.82, 10.185, 24.619], [3.494, 7.822, 20.425], [10.568, 3.79, 24.196], [3.769, 0.758, 19.116], [5.29, 6.563, 20.927], [5.157, 9.006, 20.306], [8.821, 1.127, 23.095], [10.567, 5.262, 22.806], [2.4, 2.222, 15.238], [1.707, -0.0, 16.923], [3.263, 3.185, 13.722], [0.723, 1.164, 14.228], [3.387, 7.35, 16.976], [1.332, 2.877, 16.802], [8.878, 5.515, 15.51], [8.59, 4.125, 17.397], [7.461, 7.993, 16.783], [1.666, 9.103, 20.394], [1.999, 0.059, 13.192], [0.152, 9.752, 14.948], [7.368, 5.07, 13.733], [2.932, 5.099, 13.416], [7.971, -0.164, 16.526], [3.905, 5.792, 15.975], [0.855, 5.422, 11.713], [7.349, 4.453, 19.962], [3.202, 8.81, 18.51], [5.497, 5.422, 14.826], [6.715, 0.493, 14.307], [1.899, 2.297, 18.621], [9.18, 8.756, 13.567]]}, "run_times": ["melt and quench of 2 cells with the learned potential PET-MAD, 64 runs (167 atoms): 2,305 to 6,877 s each on 4 vCPUs (AMD EPYC, Intel Xeon).", "r²SCAN relaxation, 128 runs (167 atoms): 154 to 1,148 s each on 16 vCPUs (AMD EPYC, Intel Xeon).", "HSE06 single point, 4 runs (167 atoms): 559 to 958 s each on 16 vCPUs (AMD EPYC, Intel Xeon)."]}